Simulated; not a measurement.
{"formula": "Y10NiAl3", "space_group": "P6_3/mmc", "property": "surface energy and work function", "of": {"face": "(1 0 -1 0)", "terminations": ["2 Y, with Y at 0.74 Å beneath it as cut", "Y, with 2 Al at 0.25 Å beneath it as cut"]}, "method": {"name": "r²SCAN on a slab", "program": "dft", "known_error": "In our r²SCAN tests on four faces of Fe and Ni, work functions were 0.25 to 1.0 eV too low, and Fe's mean surface energy matched measurement; other magnets' are untested."}, "notes": ["The slab was started in the crystal's magnetic order, and no other was tried at the face.", "The surface stress is rough: in our test on one face of a metal, it went from 0.8 to 1.9 N/m with the mesh and the thickness.", "The cut breaks 19.6 Y–Y (3.54 to 3.69 Å), 15.3 Y–Al (3.07 to 3.50 Å) and 2.2 Y–Ni (3.54 Å) bonds per nm², for the two new faces together.", "The slab's two sides differ, so its energy and stress are their means, and any pair of numbers is in the order of the terminations.", "The slab is bare and stoichiometric. A learned potential (PET-OMat) chose its cut and starting positions, from which r²SCAN relaxed it, with its middle held. A reconstruction may have been missed, and no other thickness was tried."], "caution": "The crystal's structure or ground state is in some doubt; see the notes after the results.", "structure": {"cell": {"a": 9.696, "c": 9.453}, "sites": [["Y", "2a", 0, 0, 0], ["Y", "6h", 0.5438, 0.0876, 0.25], ["Y", "12k", 0.2076, 0.4152, 0.0641], ["Ni", "2c", "1/3", "2/3", 0.25], ["Al", "6h", 0.883, 0.766, 0.25]], "relaxed_in": "r²SCAN", "starting_structure": "a calculated one from the Materials Cloud three-dimensional crystals database, as copied in the data set Massive Atomic Diversity", "slab": {"atoms": 56, "thickness_A": 16.8, "surface_cell": {"a": 9.45, "b": 9.7, "gamma": 90.0}}}, "values": {"mean_surface_energy_J_per_m2": 1.13, "work_function_eV": [2.84, 3.48], "mean_tensile_surface_stress_averaged_over_directions_N_per_m": 1.3, "outer_atoms_move_out_from_slab_middle_A": [{"Y": 0.02}, {"Y": -0.03}]}, "ground_state": {"method": "r²SCAN", "program": "dft", "energy_above_hull_meV_per_atom": 4, "magnetic_order": "ferromagnetic", "kind_of_order_is_decided_in_this_method": false}, "notes_on_the_results": {"notes": ["Another cut of this face gives 1.12 J/m².", "The remaining notes are on the crystal's structure and ground state.", "The magnetic order is undecided, since the lowest states are too close to rank with confidence. DFT often gives a metal weak moments that the real one lacks, so this one's may not be real."]}, "run_times": {"this_property": ["The learned potential PET-OMat, first guess at the structure, which DFT may not use (28 atoms): 8 s on 4 vCPUs (AMD EPYC).", "The learned potential PET-OMat, screening and relaxations of candidate slabs, 4 runs: from 24 s (at most 96 atoms, 1 face) to 2.1 min (at most 143 atoms, 6 faces) on 16 vCPUs, summing to 5.4 min.", "r²SCAN relaxation in a fixed cell, 5 runs (56 atoms, 16 k-points, spin-polarised, cell with vacuum): from 3.5 min (6 steps) to 19 min (7 steps) on 16 vCPUs (AMD EPYC), summing to 45 min.", "r²SCAN single point, 8 runs (spin-polarised): from 87 s (28 atoms, 252 k-points) to 13 min (56 atoms, 36 k-points, cell with vacuum) on 16 vCPUs (AMD EPYC), summing to 55 min.", "Together these used 28 vCPU-hours.", "These runs were for 5 cuts of its faces together."]}}